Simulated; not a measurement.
{"formula": "AuAsO4", "space_group": "C2/c", "property": "point defect", "of": {"defect": "interstitial As"}, "method": {"name": "r²SCAN supercell at one k-point, searched from several starting structures in PBEsol, corrected for its size, and set against HSE06's band edges", "program": "VASP 6.6.1, with our DFT code for the band edges and the permittivity, and pydefect 0.10.1 for the correction", "known_error": "This sort of defect wasn't checked systematically, but donors' levels deeper than 0.1 eV were 0.4 eV from measured ones on average, and anion vacancies' 0.6 eV; formation energies were 0.5 eV off for Schottky and Frenkel pairs, nearly all in halides, and a like calculation of neutral oxygen vacancies was 0.8 eV off."}, "notes": ["Charges from +3 to +1 were calculated, in a supercell of 48 atoms whose images lie 9.8 Å apart. There, at one mean-value k-point, away from Γ, VASP relaxed 13 defect structures with PBEsol, and then, with r²SCAN, the best at each charge that the defect held. A relaxation stops, often at its first step in the second functional, once it is predicted to gain under 4 meV more in the first or 8 meV in the second, and that gain is counted. One that runs out of steps may have up to 50 meV left. The size correction (after Kumagai and Oba) uses a static permittivity of 5.1 to 6.9 by axis.", "The remaining notes are on the crystal's structure and ground state.", "In our tests on compounds of Rh, Ir, Pd, Pt or Au with oxygen or a halogen, the gap in r²SCAN was typically 30 to 50% narrower than HSE06's, which may itself be too wide."], "caution": "Some of these results are doubtful; see the notes after them.", "values": {"host_band_gap_eV": 3.72, "stable_charges": [3, 1], "further_charges_may_be_stable": true, "transition_levels": [{"charges": "+3/+1", "above_valence_band_eV": 0.33, "below_conduction_band_eV": 3.39}], "formation_energy_with_fermi_level_at_valence_band_top_eV": {"+3": 0.48, "+2": 1.16, "+1": 1.15}, "formation_energy_with_fermi_level_in_mid_gap_eV": 3.0, "growth_for_these_energies": {"chemical_potentials_from_elements_at_0_K_eV": {"As": -3.18}, "in_equilibrium_with": ["elemental Au", "solid As₂O₅ from the Materials Project"]}, "capture_of_a_carrier": {"charge_before": 3, "captures": "electron", "zero_phonon_line_eV": 3.04, "relaxation_energy_eV": 0.64, "mean_phonon_energy_meV": 38, "huang_rhys_factor": null, "classical_barrier_to_nonradiative_capture_eV": 2.23, "emission_peak_if_radiative_eV": 2.4, "emission_width_at_300_K_eV": 0.46}}, "structure": {"cell": {"a": 8.031, "b": 5.879, "c": 7.849, "beta": 96.33}, "sites": [["Au", "4c", 0.25, 0.25, 0], ["As", "4e", 0, 0.0658, 0.25], ["O", "8f", 0.0212, 0.2291, 0.0743], ["O", "8f", 0.1808, 0.0861, 0.7826]], "relaxed_in": "r²SCAN", "starting_structure": "a calculated one from the Materials Project"}, "ground_state": {"method": "r²SCAN", "program": "our DFT code", "energy_above_hull_meV_per_atom": 0, "magnetic_order": "none"}, "notes_on_the_results": {"notes": ["Aligned by the mean electrostatic potential, HSE06's valence-band top lies 0.89 eV below r²SCAN's, and its conduction-band bottom 0.52 eV above r²SCAN's, whose gap is 2.31 eV with the supercell's settings. These values leave out spin–orbit coupling, which widens the ground state's gap by 0.02 eV. Unless it is said below, a deep level stays put while those edges move, so its depth changes by that edge's shift.", "The level (+3/+1) takes more than one electron at once (negative U), and there the charge +2 lies 0.34 eV higher. It isn't known whether the defect can turn negative.", "At a charge of +3, it has 3 O at 1.92 to 2.26 Å. At a charge of +1, it has 2 O at 1.79 Å, and one Au atom has moved 1.4 Å away from it.", "By these energies the crystal can't form from O₂ at 1000 K and 1 bar (−1.10 eV for O), so the growth that needs the least of that gas is taken, whether or not it is the best. From its element at 0 K, whatever else that would form, it costs 3.18 eV less.", "At a charge of +3 the defect can capture an electron from the conduction-band bottom, which frees 3.04 eV. The atoms then move, by 7.7 amu^½ Å in mass-weighted distance, and give 0.64 eV to phonons, so the emission peaks at 2.40 eV. Of that relaxation, 0.06 eV is the correction for the cell's size, mostly for the ions' polarisation beyond it. The motion and its forces are only those within the cell. By the forces that set off that motion, the phonons' mean energy is 38 meV, and so the Huang–Rhys factor is 17. That makes the band 0.37 eV wide at half its height in the cold, and 0.46 eV at 300 K. The two states' parabolas cross 2.2 eV up, which is the classical barrier to capture without light. Any error in HSE06's gap passes into these energies. This capture is at the level (+3/+2), 0.68 eV above the valence-band top and 3.04 eV below the conduction-band bottom. That isn't among the levels above, since the state at a charge of +2 misses being stable by 0.34 eV where it comes nearest. In that state, with one unpaired electron and 56% of the atoms' spin on one Au, it has 3 O at 1.88 to 1.97 Å. Stiff modes rule the phonons' mean energy, and far softer ones the atoms' motion, so that Huang–Rhys factor can't be trusted. The electron is taken from its band's edge, though by this method it first traps itself in this crystal, by 0.61 eV, which would lower the zero-phonon line by as much. In our tests in GaN, this method's emission peaks were 0.15 to 0.9 eV too low.", "At a charge of +3 at least one starting structure didn't settle, or rearranged the whole cell, and is left out. The search stops at a charge of +3, though the defect has more electrons to lose. So a level may be missing, and the formation energy too high where the Fermi level is low.", "These further numbers aren't settled. With a calculated band mass of 2.1 free-electron masses, a hydrogen-like model would bind the electron at a charge of 0 by roughly 0.83 eV, though it doesn't hold for so tight an orbit.", "No charge more negative than +1 was calculated. The defect may rearrange again to take more carriers, so which of those are stable isn't known.", "These numbers aren't settled, and are only for information. With the Fermi level at the valence-band top, the formation energy came out at 4.61 eV or less at a charge of 0. A bound isn't a run's energy, but that of the next charge with a weakly bound carrier added.", "The size correction reaches 3.6 eV, so the energy at a charge of +3 and +2 is less sure. The level (+3/+1) lies inside r²SCAN's own valence band, and would leave the gap if it moved with that edge to HSE06's. Each charge's spin was chosen in PBEsol, at a k-point that splits degenerate levels, so a higher one may be the true one. Only its likeliest places were calculated, so a lower one may have been missed. Only the nearest neighbours are listed, so longer bonds may be left out. HSE06 often makes so wide a gap too narrow, by a few tenths of an eV or, in the widest, by over 2 eV, so levels may lie further from one edge or both than is given, and one just inside the true gap may be missed. The edges' error also passes into the formation energies of charged states, and of those with a shallow or localised carrier."]}, "run_times": {"this_property": ["Our DFT code, r²SCAN single point (12 atoms, 48 k-points): 9 s on 4 vCPUs (AMD EPYC).", "Our DFT code, HSE06 single point with band energies (12 atoms, 48 k-points, bands at 3 k-points): 54 s on 16 vCPUs (AMD EPYC).", "Our DFT code, r²SCAN single point with band energies (12 atoms, 108 k-points, bands at 4 k-points): 12 s on 4 vCPUs (AMD EPYC).", "Our DFT code, r²SCAN DFPT Γ-point phonons, permittivity and Born charges with their ground state (12 atoms, 96 k-points, further k-points of its own for the field's response): 31 s on 16 vCPUs (AMD EPYC).", "pydefect, finite-size charge corrections, 19 runs: 1 to 3 s each on 4 vCPUs, summing to 39 s.", "Its runs, timed or not, include those on the perfect crystal, and any on an element, but not those behind its hull of competing phases."]}}